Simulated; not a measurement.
{"fragment": "HCl", "formula": "HCl", "face": "CsCl-type RuSi(110)", "about": "Part of a network of reactions for the thermal atomic layer deposition of RuSi on itself. The slab was cut from the crystal at rev-vdW-DF2's lattice (a = 2.931 Å), and is 6.3 Å thick, with its lowest 50% of atoms held and Ru and Si outermost. In rev-vdW-DF2 it had the lowest surface energy of 8 endings of 5 low-index faces that aren't polar, each in its smallest cell, at chemical potentials midway between those of the film's equilibria with its two neighbouring solids. In rev-vdW-DF2's tests of this slab with Cl, CO and an adatom, a finer k-mesh than the energies' moved an energy of adsorption by up to 0.03 eV (1.5%), a wider cell (where the site was the same) by 0.02 eV (1.1%), and more held layers by 0.04 eV (2.2%), where the percentages are of those energies' mean size. The film is taken to be this form of the crystal, though it may grow in another, or be amorphous.", "method": "Plane-wave PAW DFT. rev-vdW-DF2 made the structures and vibrations, from starts that learned potentials proposed, and r²SCAN+rVV10, optB88-vdW and RPBE are single points on those structures. optB88-vdW is close kin to rev-vdW-DF2, so their agreement shows little, and RPBE has no dispersion, so it binds large fragments too weakly. A star marks what is adsorbed. Each fragment is alone in its cell on a clean face, where a film that grows is crowded and rough. Energies are electronic, with no zero-point energy unless they say so. The slab is Ru32Si32, with its lowest 32 atoms held, in a cell of 0.97 nm² by 22.5 Å, with a dipole correction. Its k-mesh is 2×2 shifted for structures and 3×3 for energies, which are extrapolated from a Gaussian smearing of 0.2 eV. Each energy had a search for lower electronic states. rev-vdW-DF2's also tested for a magnet, and the other methods have spin only where it found one. Free molecules and solids were relaxed in rev-vdW-DF2 too, in cells and meshes of their own, and each method has one cutoff for them and the slab. Atoms count as bonded within 1.22 times the sum of their covalent radii plus 0.1 Å, and hollows of different stacking aren't told apart. Wavenumbers are with the slab held still, so by the reduced mass the stretch of a bond to one of its atoms is too low, by up to about half where that atom is much the lighter.", "search": "The learned potential PET-MAD relaxed 32 starts, which were made by docking it at random sites. It then tried 16 changes to the lowest. Another learned potential relaxed 48 more starts. DFT relaxed 5 of the proposed structures.", "known_errors": ["Against 9 binding energies of H, O and small molecules on Ru, Rh and Ir, derived from measurements, the mean absolute error was 0.33 eV (29% of the mean size) in rev-vdW-DF2, 0.49 (43%) in r²SCAN+rVV10, 0.33 (29%) in optB88-vdW and 0.29 (25%) in RPBE. In rev-vdW-DF2, all of them were too strong. RPBE's error is mostly that of NH₃ and two alkanes, which it binds too weakly or not at all. In rev-vdW-DF2, 7 differences between them of over 0.2 eV (0.61 on average) were 25% off, and 100% had the right sign. So rev-vdW-DF2 missed our pass mark (0.2 eV and 25%, with differences under 50% off and 85% right in sign). Trends between faces are barely tested. No measured case had a halogen, a precursor or a large ligand, or was on Mo or a compound.", "A random 75 early fragments were searched again, about three times as hard and from another seed. In rev-vdW-DF2 that found a state over 0.1 eV lower (3% of a mean formation energy) in 6 of them, by at most 0.8 eV. The larger ones among them had had about 50 to 65 starts on PET-MAD, where later ones have 112."], "first_starts_that_became_something_else_on_PET-MAD": {"Cl* + H*": 7}, "adsorption_energy_eV": {"reaction": "HCl(g) → HCl*", "rev-vdW-DF2": -0.25, "r²SCAN+rVV10": -0.33, "optB88-vdW": -0.25, "RPBE": 0.18, "range": "0.51 eV, 202% of their mean size (0.08 eV without RPBE)", "signs": "differ, but only by RPBE's"}, "desorption": {"about": "Whole, by detailed balance with an ideal gas, assuming that every collision sticks with no barrier, on 15 sites a nm². It may react sooner. The adsorbate's atoms vibrate harmonically on a rigid slab, with imaginary modes and those under 50 cm⁻¹ raised to that, which understates the entropy of what is loosely bound.", "°C": [200, 300, 400], "rev-vdW-DF2_zero_point_change_on_adsorbing_eV": 0.03, "free_energy_of_adsorption_at_10_Pa_eV": {"rev-vdW-DF2": [0.73, 0.93, 1.12], "r²SCAN+rVV10": [0.66, 0.85, 1.05], "optB88-vdW": [0.73, 0.93, 1.12]}, "log10_rate_constant_per_s": {"rev-vdW-DF2": [11.9, 12.2, 12.4], "r²SCAN+rVV10": [11.1, 11.6, 11.9], "optB88-vdW": [11.9, 12.2, 12.4], "range": [0.8, 0.6, 0.5]}, "unbound_at_this_structure_or_too_weakly_bound_for_a_rate_in": ["RPBE"]}, "in_rev-vdW-DF2": {"bonded": "Cl to 1 Ru", "bonds_to_the_slab_Å": {"Cl1–Ru(s)": [2.69]}, "own_bonds_Å": {"Cl1–H2": 1.31}, "bader_charge_e": 0.03, "bader_charges_e": {"Cl1": -0.26, "H2": 0.29}, "work_function_eV": {"clean": 5.14, "with_it": 4.76}, "d_band_centre_of_the_bonded_atoms_when_clean_eV": -1.33, "largest_move_of_a_slab_atom_Å": 0.08, "wavenumbers_cm-1": "49 62 103 170 331 2640", "poses_and_their_eV_above_it_on_the_structures_mesh": [["Cl to 1 Ru", 0.0], ["Cl to 1 Ru", 0.02]], "structure_Å": "Cl1 0.00 0.00 2.62; H2 -0.76 -1.07 2.60; Ru(s) 0.07 0.10 -0.06"}, "run_times": ["a search for a fragment's poses with the learned potential PET-MAD (66 atoms): 103 s on 16 vCPUs (AMD EPYC).", "relaxations with a learned potential, and not DFT (66 atoms): 5 s on one shared H100.", "rev-vdW-DF2 relaxation of a slab, 6 runs (64 to 66 atoms): 22 to 106 s each on 16 vCPUs (AMD EPYC, Intel Xeon).", "rev-vdW-DF2 single point on a slab, with a search for lower electronic states, 3 runs (64 to 66 atoms): 13 to 209 s each on 16 vCPUs (AMD EPYC).", "r²SCAN+rVV10 single point on a slab, with a search for lower electronic states, 2 runs (64 to 66 atoms): 57 to 118 s each on 16 vCPUs (AMD EPYC).", "optB88-vdW single point on a slab, with a search for lower electronic states, 2 runs (64 to 66 atoms): 25 to 38 s each on 16 vCPUs (AMD EPYC).", "RPBE single point on a slab, with a search for lower electronic states, 2 runs (64 to 66 atoms): 15 to 25 s each on 16 vCPUs (AMD EPYC, Intel Xeon).", "rev-vdW-DF2 force constants of an adsorbate by finite differences in the DFT code (66 atoms): 168 s on 16 vCPUs (AMD EPYC)."]}